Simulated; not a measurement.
{"formula": "TbCr4Al8", "space_group": "I4/mmm", "property": "relaxed structure and formation energy", "method": {"name": "r²SCAN", "program": "our DFT code", "known_error": "On magnetic metals in our tests, it missed measured formation enthalpies by 0.08 eV per atom and volumes by 2% on average. Its competing phases and elements may have used one too. Put on one zero, their energies agreed within 0.13 meV per atom in nine of ten, but about one magnetic run in fifty ended in another state."}, "notes": ["A learned potential took the relaxation's first steps, and DFT finished it. No distortion of lower symmetry was looked for, except any that an order of spins or orbitals brings, so the crystal may be unstable against one.", "The hull is built from a list of measured and predicted phases of these elements, in the same method. Most of those were relaxed by a learned potential and then loosely by DFT, which in a few left the potential's cell as it was.", "The states at the Fermi level are averaged over about 0.1 eV.", "A label such as Al1 counts that element's sites, in the structure's order.", "Our list of phases has no other structure of this formula, so none was compared.", "Tb is calculated as trivalent, with its 4f electrons held in the core, so their moment and levels are left out. Its PAW file is pslibrary's, regenerated with an added f projector that was set by agreement with VASP.", "Holding 4f in the core leaves false steps in formation energy from one lanthanide to the next. The energy above the hull mostly cancels these steps. r²SCAN puts the magnetic metals Cr, Fe and Co too low in energy beside many of their compounds, so one that has been made can seem unstable, most of all where that element is among its competing phases. In our tests, the formation energies of CoSb, Co₂P, Zr₂Co, HfCo₂, FeGe, FeSi and Cr₃Si lay about 0.1 to 0.2 eV per atom above measured ones, but those of Pt's alloys with Cr or Fe (CrPt₃, FePt, FePt₃ and Fe₃Pt) lay about as far below. A frozen 4f shell overstates the lanthanides' contraction. In our r²SCAN tests against measured cells, insulators' volumes were typically 2% too large with Pr or Nd and 1 to 2% too small with Dy to Tm, against 0.5% too large with Y, La or Lu.", "r²SCAN can give a metal moments that are too large, or that the real one lacks, and can choose the wrong order."], "values": {"formation_energy_eV_per_atom": -0.309, "energy_above_hull_meV_per_atom": 0, "band_gap_eV": 0.0, "states_at_fermi_level_per_eV_per_atom": 0.28, "unenhanced_sommerfeld_coefficient_mJ_per_K2_per_mol_of_atoms": 0.65, "density_g_per_cm3": 4.59, "volume_Å3_per_atom": 16.23, "magnetic_order_without_4f_moments": "antiferromagnetic", "kind_of_order_is_decided_in_this_method": true, "net_moment_without_4f_moments_μB_per_formula_unit": 0.0, "dimensions_of_bonding": 3, "is_polar": false, "nearest_neighbours_Å": {"Cr–Cr": 2.59, "Cr–Al": 2.61, "Al–Al": 2.73, "Tb–Al": 3.15}, "neighbours": {"Tb": "12 Al (4 at 3.15 and 8 at 3.30 Å) and 8 Cr at 3.44 Å", "Cr": "2 Cr at 2.59 Å, 8 Al (4 at 2.61 and 4 at 2.75 Å) and 2 Tb at 3.44 Å [icosahedron]", "Al1": "9 Al (5 at 2.73 to 2.83 and 4 at 3.23 Å), 4 Cr at 2.75 Å and 1 Tb at 3.15 Å", "Al2": "4 Cr at 2.61 Å, 6 Al (2 at 2.82, 2 at 2.83 and 2 at 2.88 Å) and 2 Tb at 3.30 Å [distorted icosahedron]"}, "lowest_mixture_of_other_formulas": [{"formula": "CrAl", "space_group": "Pm-3m", "share_of_atoms": 0.462, "formation_energy_eV_per_atom": -0.232, "structure_is_by_analogy": true}, {"formula": "CrAl3", "space_group": "I4/mmm", "share_of_atoms": 0.308, "formation_energy_eV_per_atom": -0.201, "structure_is_from": "the Materials Project"}, {"formula": "TbAl2", "space_group": "Fd-3m", "share_of_atoms": 0.231, "formation_energy_eV_per_atom": -0.593, "structure_is_from": "the Materials Project"}], "energy_above_that_mixture_meV_per_atom": -4}, "structure": {"cell": {"a": 9.017, "c": 5.19}, "sites": [["Tb", "2a", 0, 0, 0], ["Cr", "8f", 0.25, 0.25, 0.25], ["Al", "8i", 0.3488, 0, 0], ["Al", "8j", 0.2745, 0.5, 0]], "relaxed_in": "r²SCAN", "before_relaxation": {"source": "a calculated one from the Materials Project", "space_group": "I4/mmm", "cell": {"a": 8.916, "c": 5.061}, "sites": [["Tb", "2a", 0, 0, 0], ["Cr", "8f", 0.25, 0.25, 0.25], ["Al", "8i", 0.3365, 0, 0], ["Al", "8j", 0.2768, 0.5, 0]]}}, "notes_on_the_results": {"notes": ["The formation energy is relative to hcp Tb (taken without spin, though weak 5d moments would lower it by about 20 meV per atom), antiferromagnetic bcc Cr and fcc Al."]}, "run_times": {"relaxation_and_ground_state": ["The learned potential PET-OMat, first guess at the structure, which DFT may not use (13 atoms): 7 s on 4 vCPUs (AMD EPYC).", "Our DFT code, r²SCAN single point, 11 runs (13 atoms): from 9 s (45 k-points, spin-polarised) to 20 s (192 k-points, spin-polarised, light settings) on 4 vCPUs (AMD EPYC), summing to 2.5 min.", "Our DFT code, r²SCAN single point, 18 runs (spin-polarised): from 7 s (13 atoms, 160 k-points, light settings) to 49 s (26 atoms, 96 k-points, light settings) on 16 vCPUs (AMD EPYC), summing to 5.0 min.", "Our DFT code, r²SCAN relaxation, 5 runs (spin-polarised): from 12 s (13 atoms, 180 k-points, 4 steps) to 2.0 min (26 atoms, 100 k-points, 8 steps) on 16 vCPUs (AMD EPYC), summing to 3.8 min.", "Our DFT code, r²SCAN single point with band energies (26 atoms, 250 k-points, bands at 77 k-points, spin-polarised): 37 s on 16 vCPUs (AMD EPYC).", "Together these used 2.7 vCPU-hours."]}}